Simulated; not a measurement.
{"formula": "Ta2VGa2", "space_group": "P4/mbm", "property": "orbital make-up of the electronic states", "method": {"name": "r²SCAN, with Löwdin's projections of the states", "program": "our DFT code", "known_error": "In our tests on 61 crystals, our DFT code and VASP agreed within 0.05 eV on a centre and 1 point on a share nine times in ten, but another choice of orbitals often changes a share by 10 to 60% of itself, and typically moves a centre by 0.1 eV, or by 0.3 for an early metal's d and 0.7 for a metal's p."}, "notes": ["Our DFT code projects the states on free atoms' orbitals, made orthogonal by Löwdin's method, and our own script averages over energy, so counts and shares are approximate.", "A shell's centre is the mean energy of the middle 80% of its filled states, over all its element's atoms, and its marks are the means around their 10% and 90% points. Its count includes its share of the bonds, so a formally empty shell has one too.", "Energies are from the Fermi level, and states are counted down to −17 eV. A shell may have gaps between its marks, so its centre is a mean and needn't be a level. Weight in a distant band can pull a mark far out, and the centre too.", "Densities of states are of both spins, and are converged to about 5%, except beside narrow peaks and in dips. Those at the Fermi level are averaged over about 0.1 eV, so beside a steep edge they take in its tail.", "The rest of the states lies in shells that aren't named, such as most elements' outer s, or in no orbital, as between the atoms. Most metals' empty p shells aren't projected on, so their neighbours' counts and shares take in part of that weight.", "These states are calculated without spin–orbit coupling, which would split Ta 5d."], "structure": {"cell": {"a": 6.637, "c": 3.564}, "sites": [["Ta", "4g", 0.1742, 0.6742, 0], ["V", "2b", 0, 0, 0.5], ["Ga", "4h", 0.3708, 0.8708, 0.5]], "relaxed_in": "r²SCAN", "starting_structure": "a calculated one from the Alexandria database"}, "values": {"filled_shells": {"Ta 5d": {"electrons_per_atom": 4.1, "centre_eV": -2.14, "lower_mark_eV": -5.8, "upper_mark_eV": -0.6}, "V 3d": {"electrons_per_atom": 3.8, "centre_eV": -1.23, "lower_mark_eV": -3.4, "upper_mark_eV": -0.3}, "Ga 4s": {"electrons_per_atom": 1.0, "centre_eV": -7.44, "lower_mark_eV": -9.8, "upper_mark_eV": -3.8}, "Ga 4p": {"electrons_per_atom": 2.4, "centre_eV": -3.25, "lower_mark_eV": -7.2, "upper_mark_eV": -1.3}}, "states_at_the_fermi_level_per_eV_per_atom": 0.38, "mean_states_per_eV_per_atom_in_ranges_from_the_fermi_level": {"−1.5 to 0 eV": 0.85, "−0.3 to 0 eV": 0.48, "0 to 0.3 eV": 0.31, "0 to 1.5 eV": 0.52}, "shares_at_the_fermi_level_percent": {"V 3d": 47, "Ta 5d": 42, "Ga 4p": 8, "the rest": 3}, "states_at_the_fermi_level_per_eV_per_atom_of_its_element": {"Ta 5d": 0.4, "V 3d": 0.89, "Ga 4s": 0.004, "Ga 4p": 0.078}}, "ground_state": {"method": "r²SCAN", "program": "our DFT code", "energy_above_hull_meV_per_atom": 70, "magnetic_order": "none"}, "notes_on_the_results": {"notes": ["Within 1.5 eV of the Fermi level the density of states, per eV and atom and averaged over about 0.1 eV, is highest (1.19) at −0.70 eV. It stays above half of that from −2.58 to −0.38 eV, which reaches beyond those 1.5 eV. Within 1.5 eV of the Fermi level it is lowest (0.30) at +0.20 eV."]}, "run_times": {"this_property": ["Our DFT code, r²SCAN single point with density of states (10 atoms, 360 k-points, 1,800-point k-mesh for the density of states): 18 s on 16 vCPUs (AMD EPYC)."]}}